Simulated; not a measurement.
{"formula": "NpBr3Cl", "space_group": "Pmma", "property": "orbital make-up of the electronic states", "method": {"name": "r²SCAN+rVV10, with Löwdin's projections of the states", "program": "our DFT code", "known_error": "In our tests on 61 crystals, our DFT code and VASP agreed within 0.05 eV on a centre and 1 point on a share nine times in ten, but another choice of orbitals often changes a share by 10 to 60% of itself, and typically moves a centre by 0.1 eV, or by 0.3 for an early metal's d and 0.7 for a metal's p."}, "notes": ["Our DFT code projects the states on free atoms' orbitals, made orthogonal by Löwdin's method, and our own script averages over energy, so counts and shares are approximate.", "A shell's centre is the mean energy of the middle 80% of its filled states, over all its element's atoms, and its marks are the means around their 10% and 90% points. Its count includes its share of the bonds, so a formally empty shell has one too.", "Energies are from the valence-band top, and states are counted down to −12 eV, or −17 for Np 6d, Br 4p and Cl 3p. A shell may have gaps between its marks, so its centre is a mean and needn't be a level. Weight in a distant band can pull a mark far out, and the centre too.", "In reality the 5f states of Np are much changed by spin–orbit coupling and by correlation, which are left out, so their figures are only a rough guide.", "The shares of the highest filled and the lowest empty state are means over any states that are degenerate with them. Those within 0.3 eV can differ, since a flatter band nearby can outweigh that state.", "The rest of the states lies in shells that aren't named, such as most elements' outer s, or in no orbital, as between the atoms. Most metals' empty p shells aren't projected on, so their neighbours' counts and shares take in part of that weight.", "The d shell of Np is wide enough to take in part of the neighbours' states, so its weight in the filled states can be too high.", "These states are calculated without spin–orbit coupling, which would split Br 4p.", "The remaining notes are on the crystal's structure and ground state.", "A partly filled 5f shell has several states in r²SCAN, and a calculation can end in one that is up to 0.1 eV per atom above the lowest, with another gap and another ranking of the magnetic orders.", "The ground state's moments on neptunium are the spins alone, without the orbital moments that spin–orbit coupling brings. The real moments on neptunium, and their order, may be quite different, or they may vanish.", "r²SCAN puts the filled 5f levels of neptunium too high and the empty ones too low, so the real gap may be much wider than r²SCAN's, as it was by 1.5 to 2 eV in our tests of three dioxides.", "With spin–orbit coupling a gap in r²SCAN+rVV10 is usually too narrow, so it needn't be nearer the real one than the gap without.", "r²SCAN+rVV10 can choose the wrong magnetic order, or give one to a crystal that really has none."], "caution": "The crystal's structure or ground state is in some doubt; see the notes after the results.", "values": {"filled_shells": {"Np 6d": {"electrons_per_atom": 2.1, "centre_eV": null, "lower_mark_eV": null, "upper_mark_eV": -1.6}, "Np 5f": {"electrons_per_atom": 3.9, "centre_eV": -0.71, "lower_mark_eV": -1.9, "upper_mark_eV": -0.1}, "Br 4p": {"electrons_per_atom": 5.2, "centre_eV": -1.89, "lower_mark_eV": -3.2, "upper_mark_eV": -0.7}, "Cl 3p": {"electrons_per_atom": 5.2, "centre_eV": -2.08, "lower_mark_eV": -3.2, "upper_mark_eV": -1.1}}, "shares_within_0.3_eV_of_the_valence_band_top_percent": {"Np 5f": 69, "Br 4p": 24, "Cl 3p": 5, "the rest": 1}, "shares_within_0.3_eV_of_the_conduction_band_bottom_percent": {"Np 5f": 84, "Br 4p": 9, "Cl 3p": 5, "Np 6d": 1, "the rest": 1}, "shares_of_the_highest_filled_state_percent": {"Np 5f": 63, "Br 4p": 28, "Cl 3p": 8, "the rest": 1}, "shares_of_the_lowest_empty_state_percent": {"Np 5f": 91, "Br 4p": 5, "Cl 3p": 3, "the rest": 1}}, "structure": {"cell": {"a": 8.767, "b": 4.258, "c": 8.879}, "sites": [["Np", "2e", 0.25, 0, 0.2394], ["Br", "2e", 0.25, 0, 0.5388], ["Br", "4j", 0.0347, 0.5, 0.2383], ["Cl", "2e", 0.25, 0, 0.9583]], "relaxed_in": "r²SCAN+rVV10", "starting_structure": "a calculated one from the Alexandria database"}, "ground_state": {"method": "r²SCAN+rVV10", "program": "our DFT code", "energy_above_hull_meV_per_atom": 21, "magnetic_order": "antiferromagnetic", "kind_of_order_is_decided_in_this_method": false}, "notes_on_the_results": {"notes": ["Part of Np 6d lies far down, among the s bands, which pull its lower mark down to −14.2 eV, and can pull its centre too, which comes out at −4.29 eV, so neither is given as a value.", "The remaining notes are on the crystal's structure and ground state.", "Its orders lie further apart than couplings of spins could put them, mostly by their fillings of the 5f orbitals, so the order is in doubt."]}, "run_times": {"this_property": ["Our DFT code, r²SCAN+rVV10 single point with density of states (20 atoms, 54 k-points, 325-point k-mesh for the density of states, spin-polarised): 5.7 min on 16 vCPUs (Intel Xeon)."]}}